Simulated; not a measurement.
{"formula": "Rb3Sb2Br9", "space_group": "P-3m1", "property": "an insulator's quasiparticle gap, as photoemission measures it", "method": {"name": "G₀W₀, starting from the crystal as relaxed in r²SCAN+rVV10", "program": "dft", "settings": {"start": "HSE06"}, "as_run": ["G₀W₀ from HSE06, by the DFT code, on the structure that r²SCAN+rVV10 relaxed in the DFT code, with the screening's full dependence on frequency and without spin–orbit coupling or phonons."], "by_quantity": ["band gap, least direct gap: G₀W₀ from HSE06"], "in_general": "One step of many-body perturbation theory corrects a starting functional's band edges for screened exchange and correlation. Excitons, phonons and spin–orbit coupling, which usually lower absorption edges, are left out. Started from r²SCAN it averaged 0.1 eV above 24 simple solids' measured gaps, and started from HSE06 0.3, scattering by 0.2. From r²SCAN, shallow filled d levels left gaps too narrow, by 1.4 eV in CuCl and 0.5 in ZnO, probably partly because our basis is incomplete. The DFT code calculates the quasiparticle levels. Our own scripts extrapolate them in plane waves and k-points, interpolate the corrections onto the crystal's denser bands, and for heavy atoms may estimate spin–orbit coupling from its effect in r²SCAN."}, "notes": ["G₀W₀ from HSE06, by the DFT code, on the structure that r²SCAN+rVV10 relaxed in the DFT code, with the screening's full dependence on frequency and without spin–orbit coupling or phonons."], "values": {"band_gap_by_G₀W₀_from_HSE06_in_eV": 3.31, "least_direct_gap_by_G₀W₀_from_HSE06_in_eV": 3.31, "excess_of_the_least_direct_gap_over_the_band_gap_by_G₀W₀_from_HSE06_in_eV": 0}, "structure": {"cell": {"a": 7.736, "c": 9.597}, "sites": [["Rb", "1a", 0, 0, 0], ["Rb", "2d", "1/3", "2/3", 0.3329], ["Sb", "2d", "1/3", "2/3", 0.8072], ["Br", "3e", 0.5, 0, 0], ["Br", "6i", 0.1658, 0.8342, 0.6582]], "relaxed_in": "r²SCAN+rVV10", "starting_structure": "a calculated one from the Materials Project"}, "notes_on_the_results": {"notes": ["Band gap by G₀W₀: 3.31 eV, direct, at Γ. Other k-points, in another valley or along a flat band, lie so near an edge in energy that whether the gap is direct is too close to tell. Taken at face value, the conduction band is 0.02 eV higher at a point near k = (0, 0.23, 0.36) than at Γ. Here k is in the reciprocal axes of the conventional cell.", "In HSE06, G₀W₀'s two edge states lie 2.33 eV apart. With bare exact exchange in place of HSE06's exchange and correlation they would lie 6.8 eV apart, so screening takes back 3.5 eV. The quasiparticles' weights Z are 0.80 at the top and 0.81 at the bottom.", "Convergence: 18 k-points, with the screening and the empty bands cut off at 100 eV, give an unconverged 3.09 eV. Extrapolating the mesh, from 9 and 18 points, changes that by −0.01 eV. Extrapolating the basis, by runs with harder PAW files and cutoffs of up to 260 eV on a coarser mesh, from r²SCAN, and by a remainder that is fitted to higher cutoffs in small cells, changes it by +0.22 eV. The numerical error is about ±0.06 eV, mostly from the basis.", "Spin–orbit coupling narrows r²SCAN's gap by 0.12 eV."], "on_the_method": {"caveats": ["The numerical error is about ±0.06 eV, mostly from the basis."], "uncertainty_of_the_calculation": {"band gap": "0.06 eV"}}}, "run_times": {"this_calculation": ["G₀W₀@HSE06 quasiparticle energies with their ground state, 2 runs (14 atoms, 1,189 bands, 100 eV screening cutoff): 25 s (9 k-points) and 47 s (18 k-points) on 16 vCPUs (AMD EPYC).", "G₀W₀@r²SCAN quasiparticle energies with their ground state, 2 runs (14 atoms, 1 k-point): 18 s (1,189 bands, 100 eV screening cutoff) and 42 s (1,326 bands, 105 eV screening cutoff) on 4 vCPUs (Intel Xeon).", "G₀W₀@r²SCAN quasiparticle energies with their ground state (14 atoms, 1 k-point, 2,505 bands, 165 eV screening cutoff): 18 s on 16 vCPUs (AMD EPYC).", "G₀W₀@r²SCAN quasiparticle energies with their ground state (14 atoms, 1 k-point, 4,846 bands, 260 eV screening cutoff): 50 s on 60 vCPUs (AMD EPYC).", "r²SCAN+rVV10 single point with band energies (14 atoms, 18 k-points, bands at 5 k-points): 8 s on 4 vCPUs (Intel Xeon).", "r²SCAN single point, 2 runs (14 atoms): 11 s (18 k-points) and 17 s (100 k-points) on 4 vCPUs (Intel Xeon).", "r²SCAN single point with band energies (14 atoms, 18 k-points, bands at 44 k-points): 6 s on 16 vCPUs (AMD EPYC).", "r²SCAN single point with band energies, 3 runs (14 atoms, 18 k-points): from 9 s (bands at 2 k-points) to 17 s (bands at 16 k-points) on 4 vCPUs (Intel Xeon), summing to 41 s.", "r²SCAN+SOC single point with band energies (14 atoms, 18 k-points, with a search for the band edges over many further k-points): 10 s on 16 vCPUs (AMD EPYC).", "Together these used 87 vCPU-minutes."]}}